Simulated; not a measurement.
{"formula": "Sc5Ge3", "space_group": "P6_3/mcm", "property": "dilute substitutional solute", "of": {"solute": "B", "on_the_site_of": "Ge"}, "method": {"name": "r²SCAN supercell, relaxed in a fixed cell and corrected for its strain", "program": "dft", "known_error": "In pure non-magnetic metals, plain r²SCAN missed 22 measured heats of solution by 0.13 eV on average and up to 0.5, 32 changes of volume by 0.6 Å³ and up to 3.8, with transition metals' the worst, and 18 bindings with a vacancy by 0.07 eV and up to 0.2, and all three heats at saturation were 0.3 to 0.7 eV too high; no compound was checked."}, "notes": ["One atom of B took the place of one of Ge in a supercell of 48 atoms that repeats every 9.9 Å, and the atoms were relaxed in the fixed cell.", "No site between the atoms was calculated, and B usually prefers one in a metal. Each relaxation kept its starting symmetry, so a lower form with less would have been missed. Zero-point motion and the entropy of vibrations are left out."], "structure": {"cell": {"a": 7.936, "c": 5.902}, "sites": [["Sc", "4d", "1/3", "2/3", 0], ["Sc", "6g", 0.2412, 0, 0.25], ["Ge", "6g", 0.607, 0, 0.25]], "relaxed_in": "r²SCAN", "starting_structure": "a calculated one from the Materials Project"}, "values": {"replaces": "Ge", "heat_of_solution_from_its_element_eV": -0.44, "chemical_potential_of_the_replaced_atom_for_that_heat_from_its_element_eV": -2.45, "heat_of_solution_at_saturation_eV": 0.91, "change_of_volume_Å3_per_solute_atom": -10.6}, "ground_state": {"method": "r²SCAN", "program": "dft", "energy_above_hull_meV_per_atom": 0, "magnetic_order": "none"}, "notes_on_the_results": {"notes": ["Its heat of solution on Ge is −0.44 eV, counted from α-rhombohedral B (space group R-3m), so dissolving it gives off heat. That is for the growth of the host that favours the solute most, with a chemical potential, counted from the element at 0 K, of −2.45 eV for Ge, in equilibrium with elemental Sc. At saturation the heat on Ge is 0.91 eV, with chemical potentials, counted from the elements at 0 K, of −1.35 eV for B and −2.45 eV for Ge, in equilibrium with elemental Sc and solid ScB₂ from the Materials Project. The higher that is, the less dissolves there. The other elements' sites weren't calculated, and may be cheaper.", "Relaxing moves the nearest atoms: 9 Sc by between 0.16 Å inwards and 0.05 Å outwards. By the cell's stress and the host's bulk modulus, each atom of B would shrink the crystal by 10.6 Å³, or 53% of a mean atom's volume. For the fixed cell's strain, 0.02 eV has been taken off its energy there. No moment was put on the solute."]}, "run_times": {"this_property": ["Choice of a supercell: 2 s on 16 vCPUs (AMD EPYC).", "r²SCAN single point (16 atoms, 525 k-points): 5 s on one H100 GPU.", "r²SCAN single point, 4 runs: from 83 s (16 atoms, 525 k-points) to 3.0 min (48 atoms, 175 k-points) on 16 vCPUs (AMD EPYC), summing to 7.9 min.", "r²SCAN relaxation in a fixed cell, 2 runs (48 atoms, 3×3×3 k-mesh): 62 s (4 steps) and 70 s (6 steps) on 16 vCPUs (AMD EPYC).", "Together these used 2.7 vCPU-hours and 5 s of an H100.", "Its runs, timed or not, include those on the perfect crystal, but not any shared ones behind its elements' energies and its competing phases."]}}